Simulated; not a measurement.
{"step": "NiCp(NO)* → Ni(Cp)* + NO*", "covered_by": "H*, 3 in the cell, or 2.6 a nm²", "abbreviations": {"Cp": "cyclopentadienyl, C5H5"}, "face": "NiSi(111)", "about": "Part of a network of reactions for the thermal atomic layer deposition of NiSi on itself. The slab was cut from the crystal at rev-vdW-DF2's lattice (a = 5.156, b = 3.364, c = 5.600 Å), and is 8.2 Å thick, with its lowest 57% of atoms held and Ni and Si outermost. In rev-vdW-DF2 it had the lowest surface energy, by only 1 to 3%, of 39 endings of 9 low-index faces that aren't polar, each in its smallest cell, at chemical potentials midway between those of the film's equilibria with its two neighbouring solids. In rev-vdW-DF2's tests of this slab with Cl, CO and an adatom, a finer k-mesh than the energies' moved an energy of adsorption by up to 0.01 eV (0.8%), a wider cell (where the site was the same) by 0.009 eV (0.7%), and more held layers by 0.03 eV (2.3%), where the percentages are of those energies' mean size.", "method": "Plane-wave PAW DFT in our DFT code. rev-vdW-DF2 made the structures and vibrations, from starts that learned potentials proposed, and r²SCAN+rVV10, optB88-vdW and RPBE are single points on those structures. optB88-vdW is close kin to rev-vdW-DF2, so their agreement shows little. RPBE has no dispersion, so it binds large fragments too weakly, to the slab and to each other. A star marks what is adsorbed. Energies are electronic, with no zero-point energy unless they say so. PET-MAD ran with D3 dispersion. The slab is Ni42Si48, with its lowest 51 atoms held, in a cell of 1.16 nm² by 25 Å, with a dipole correction. Its k-mesh is 2×2 shifted for structures and 3×3 shifted for energies, which are extrapolated from a Gaussian smearing of 0.2 eV. Each energy had a search for lower electronic states. rev-vdW-DF2's also tested for a magnet, and the other methods have spin only where it found one. In a bond or a structure the slab's atoms are marked (s) and the layer's (l), and z is from the slab's highest atom under the layer alone. Atoms count as bonded within 1.22 times the sum of their covalent radii plus 0.1 Å, and hollows of different stacking aren't told apart. Wavenumbers are with the slab held still, so by the reduced mass the stretch of a bond to one of its atoms is too low, by up to about half where that atom is much the lighter. The layer is held still too, so the stretch of a heavy atom's bond to one of its light atoms can be several times too low. The layer's copies are spectators, and whatever the equation names is added to them. Every structure has that same count, which stay whole on the slab but are arranged anew, and its energy is taken against the layer alone, as its own search arranged it, which needn't be the lowest way. What is added can squeeze the spectators into the rest of a small cell, which can cost more than on a wide face at this coverage. Only a metal atom that is added, bare or in a complex, may bond to spectators, and not if one of its ligands is their like. Any other bond to one counts as another species, and so as another step. Whether such a layer would form, or last at a process's temperature, isn't tested here. Each reactant and product is at its lowest found, in a cell of its own with the whole layer. But NiCp(NO)* was sought by landing the free molecule, so a lower form may lie behind a barrier. A path may pass through such a form, and the values still count from the given one.", "the_layer_alone_in_rev-vdW-DF2": {"copies_by_their_bonds": {"H to 1 Si": 3}}, "search": "The learned potential PET-MAD began 18 scans and 40 guesses with the bonds half made, tried tops in 64 further arrangements of the spectators, and refined the lowest. DFT tried 4 of its lowest paths, and a lower one may exist. Moves between sites, of the spectators too, are taken to be faster than the step.", "known_errors": ["Against 15 barriers of small molecules on Ru, Rh, Ir and NiAl, derived from measurements (three are those of functionals that match molecular beams, one of them RPBE), the mean absolute error was 0.41 eV (46% of the mean size) in rev-vdW-DF2, 0.50 (55%) in r²SCAN+rVV10, 0.35 (39%) in optB88-vdW and 0.16 (18%) in RPBE. On average rev-vdW-DF2 put the 7 from the gas 0.56 eV (77%) too low, the 5 splittings on the surface 0.29 eV (31%) too low and the 3 recombinations 0.28 eV (22%) too high. In rev-vdW-DF2, 29 differences between them of over 0.2 eV (0.87 on average) were 58% off, and 86% had the right sign. So rev-vdW-DF2 missed our pass mark (0.2 eV and 25%, with differences under 50% off and 85% right in sign). RPBE met it. Trends between faces are barely tested. No measured case had a halogen, a precursor or a large ligand, or was on Mo or a silicide.", "In all 26 whole reactions that were checked against tabulated enthalpies (of metal halides, carbonyls and RuO₄), all four methods put the way from the gaseous precursor to the film too far uphill, by a mean 1.6 to 1.9 eV a molecule (47% to 57% of the mean size). Their spread doesn't show this error, and how it's shared among the steps is unknown.", "That check is of clean faces. Among spectators only two values were checked, water's binding among O on Ru and CO's barrier to burning among O on Rh (with 0.44 of a layer, against the measured 0.5), and the mean absolute error was 0.18 eV (20% of the mean size) in rev-vdW-DF2, 0.33 (37%) in r²SCAN+rVV10, 0.18 (21%) in optB88-vdW and 0.27 (30%) in RPBE. These are too few for a pass.", "A lower arrangement may exist. A fragment that is no step's reactant has seldom had such a start.", "Of 161 random states and tops on covered faces, a search twice as long from another seed found one lower by over 0.1 eV for 29 (18%), by 1.12 eV at most, and only a higher one for 25. It found one for 1 of the 2 that had none.", "In 14 random cases with no spin in the narrower cells, VASP's r²SCAN+rVV10 gave the saddles' heights over their two ends within 0.008 eV of this program's on average (1.0% of their mean size), and 0.04 eV at worst."], "outcome": "The top is a saddle that was converged on DFT's forces, with a negative curvature along its mode. DFT relaxations from its two sides gave the structures before and after it. Those could stop at 0.05 eV/Å, so either may be a shelf and no true minimum.", "top_above_the_reactants_eV": {"covered": {"rev-vdW-DF2": 0.21, "r²SCAN+rVV10": 0.42, "optB88-vdW": 0.22, "RPBE": 0.0, "range": "0.42 eV, 198% of their mean size (0.21 eV without RPBE)"}, "clean": {"rev-vdW-DF2": 0.27, "r²SCAN+rVV10": 0.36, "optB88-vdW": 0.28, "RPBE": 0.31}}, "top_above_the_free_molecule_eV": {"covered": {"rev-vdW-DF2": -2.06, "r²SCAN+rVV10": -2.42, "optB88-vdW": -2.15, "RPBE": -0.51, "range": "1.91 eV, 107% of their mean size (0.36 eV without RPBE)", "signs": "agree"}, "clean": {"rev-vdW-DF2": -2.5, "r²SCAN+rVV10": -2.9, "optB88-vdW": -2.57, "RPBE": -1.02}}, "rise_of_the_top_from_the_clean_face_eV": {"rev-vdW-DF2": 0.43, "r²SCAN+rVV10": 0.48, "optB88-vdW": 0.42, "RPBE": 0.5, "range": "0.08 eV, 17% of their mean size (0.06 eV without RPBE)", "signs": "agree"}, "entrance": "PET-MAD pressed the molecule through the layer onto the slab and lifted it off in several ways, and DFT relaxed only the highest point of the lowest one or two, with the height of its centre held and springs that keep its bonds from stretching far, which can raise it. A point whose layer then moved by over 0.8 Å is passed over, so the easiest way in may be lower. It lay 2.9 Å from the slab, and at -0.34 eV against the free molecule in rev-vdW-DF2. So no clear barrier over the gas was seen, but the potential may hide one further in.", "rates": {"about": "By transition-state theory, at kT/h over the highest in free energy of the top and the two sides, with no tunnelling, diffusion or count of equivalent paths. Where two fragments meet, a constant is per site, and is to be multiplied by both coverages. The adsorbate's atoms vibrate harmonically on a rigid slab, with imaginary modes and those under 50 cm⁻¹ raised to that, which understates the entropy of what is loosely bound. They leave out the layer's own vibrations and the entropy of its arrangements. The products apart have no energy here, so no rise to them is counted.", "°C": [200, 300, 400], "forward": {"rev-vdW-DF2_zero_point_change_to_the_top_eV": -0.03, "rev-vdW-DF2_prefactor_over_the_top_at_300_°C_per_s": "5.4e+12", "log10_rate_constant_per_s": {"rev-vdW-DF2": [10.7, 11.1, 11.4], "r²SCAN+rVV10": [8.5, 9.3, 9.8], "optB88-vdW": [10.6, 11.0, 11.3], "RPBE": [12.9, 12.9, 12.9], "range": [4.4, 3.6, 3.1], "range_without_RPBE": [2.2, 1.8, 1.6]}}, "from_the_gas": {"about": "Of an ideal gas that is trapped at every collision, and then either leaves or takes this step, on 15 sites a nm². It assumes a free way to where the path begins, which may be a ready hole in the layer, so the real chance may be orders of magnitude lower.", "collisions_per_site_and_s_at_10_Pa": [6500.0, 5900.0, 5500.0], "log10_chance_per_collision_if_the_way_in_is_free": {"rev-vdW-DF2": [0.0, 0.0, 0.0], "r²SCAN+rVV10": [0.0, 0.0, 0.0], "optB88-vdW": [0.0, 0.0, 0.0], "RPBE": [-0.3, -0.9, -1.4], "range": [0.3, 0.9, 1.4], "range_without_RPBE": [0.0, 0.0, 0.0]}}}, "in_rev-vdW-DF2": {"apart": {"NiCp(NO)*": "Ni to 1 Ni and 2 Si; N to 1 Ni and 1 Si; O to 1 Si"}, "along_the_path": {"before": {"eV_against_the_top_on_the_structures_mesh": 0.0, "parting_Ni1–N12_Å": 2.05, "bonded": "Ni to 3 Si; N to 1 Si; O to 1 Si"}, "top": {"eV_against_the_top_on_the_structures_mesh": 0.0, "parting_Ni1–N12_Å": 2.18, "bonded": "Ni to 3 Si; N to 1 Si; O to 1 Si"}, "after": {"eV_against_the_top_on_the_structures_mesh": -0.26, "parting_Ni1–N12_Å": 3.04, "bonded": "Ni to 1 Ni and 3 Si; N to 1 Si; O to 1 Si"}}, "at_the_top": {"bonds_to_the_slab_Å": {"Ni1–Si(s)": [2.29, 2.47, 2.58], "N12–Si(s)": [1.77], "O13–Si(s)": [1.75]}, "own_bonds_Å": {"Ni1–C2": 2.22, "Ni1–C4": 2.15, "C2–C4": 1.44, "Ni1–C6": 2.12, "C4–C6": 1.43, "Ni1–C8": 2.15, "C6–C8": 1.43, "Ni1–C10": 2.23, "C2–C10": 1.41, "C8–C10": 1.43, "Ni1–N12": 2.18, "N12–O13": 1.38}, "bader_charge_e": -1.55, "bader_charges_e": {"Ni1": 0.18, "C2": -0.09, "C4": -0.12, "C6": -0.1, "C8": -0.08, "C10": -0.06, "N12": -0.74, "O13": -0.9}, "work_function_eV": {"the_layer_alone": 4.91, "with_it": 4.49}, "wavenumbers_cm-1": "42i 61 81 88 132 159 172 236 260 315 327 386 476 548 555 574 781 805 805 811 823 846 885 896 988 1004 1038 1046 1112 1247 1318 1323 1398 1426 3131 3141 3151 3155 3166", "to_the_nearest_spectators_Å": ["H3–H(l) 2.14", "H7–H(l) 2.33", "O13–H(l) 3.80"], "structure_Å": "Ni1 0.00 0.00 1.28; C2 -1.42 -0.54 2.89; H3 -2.51 -0.49 2.81; C4 -0.60 -1.66 2.51; H5 -0.96 -2.62 2.15; C6 0.76 -1.31 2.76; H7 1.63 -1.94 2.61; C8 0.77 0.02 3.28; H9 1.66 0.60 3.52; C10 -0.58 0.48 3.37; H11 -0.89 1.48 3.67; N12 0.81 2.02 1.28; O13 2.17 2.26 1.44; Si(s) -1.26 -1.38 -0.50; Si(s) 0.10 1.87 -0.33; Si(s) 1.60 -0.57 -0.27; Si(s) 3.08 2.43 -0.05; H(l) -4.12 -0.77 1.44; H(l) 1.12 -3.88 1.41; H(l) 2.81 6.00 1.20"}}, "run_times": ["a search for a fragment's layers with the learned potential PET-MAD (117 atoms): 1,780 s on 16 vCPUs (AMD EPYC).", "anneals by molecular dynamics, and relaxations with a learned potential, and not DFT (93 atoms): 86 s on one shared H100.", "relaxations with a learned potential, and not DFT (93 atoms): 1 s on one shared H100.", "rev-vdW-DF2 relaxation of a slab in our DFT code, 5 runs (93 atoms): 55 to 66 s each on 16 vCPUs (AMD EPYC).", "rev-vdW-DF2 single point on a slab in our DFT code, with a search for lower electronic states, 4 runs (93 to 106 atoms): 27 to 318 s each on 16 vCPUs (AMD EPYC).", "a search for a fragment's poses with the learned potential PET-MAD (103 atoms): 1,452 s on 16 vCPUs (AMD EPYC).", "a search for a step's saddles with the learned potential PET-MAD, 2 runs (103 to 106 atoms): 982 to 1,713 s each on 16 vCPUs (AMD EPYC, Intel Xeon).", "a search for a fragment's poses among spectators with the learned potential PET-MAD (106 atoms): 858 s on 16 vCPUs (AMD EPYC).", "rev-vdW-DF2 search for a saddle and its ends in our DFT code, with the learned potential PET-MAD choosing the steps (106 atoms): 888 s on 16 vCPUs (Intel Xeon).", "r²SCAN+rVV10 single point on a slab in our DFT code, with a search for lower electronic states, 2 runs (93 to 106 atoms): 229 to 531 s each on 16 vCPUs (Intel Xeon).", "optB88-vdW single point on a slab in our DFT code, with a search for lower electronic states, 2 runs (93 to 106 atoms): 107 to 151 s each on 16 vCPUs (Intel Xeon).", "RPBE single point on a slab in our DFT code, with a search for lower electronic states, 2 runs (93 to 106 atoms): 50 to 58 s each on 16 vCPUs (AMD EPYC, Intel Xeon).", "rev-vdW-DF2 force constants of an adsorbate by finite differences in our DFT code, 3 runs (106 atoms): 351 to 1,780 s each on 16 vCPUs (AMD EPYC, Intel Xeon)."]}